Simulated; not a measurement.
{"formula": "CaAu5", "space_group": "F-43m", "property": "surface energy and work function", "of": {"face": "(1 1 0)", "termination": "half a plane of Au, with CaAu3 at 1.38 Å beneath it as cut"}, "method": {"name": "r²SCAN on a slab", "program": "our DFT code", "known_error": "In our r²SCAN tests, work functions were 0.2 eV too low on average and up to 0.7 (37 faces of 16 crystals), and five elements' mean surface energies within 21% of measurement; compounds' are untested."}, "notes": ["The surface stress is rough: in our test on one face of a metal, it went from 0.8 to 1.9 N/m with the mesh and the thickness.", "The cut leaves half of one plane on each side, and a face that ends in a whole plane can have very different values.", "The cut breaks 32.6 Au–Au (2.75 to 3.23 Å) and 18.6 Ca–Au (3.23 to 3.37 Å) bonds per nm², for the two new faces together.", "The slab is bare and stoichiometric. A learned potential (PET-OMat) chose its cut and starting positions, from which r²SCAN relaxed it. A reconstruction may have been missed, and no other thickness was tried.", "The values leave out spin–orbit coupling."], "caution": "The crystal's structure or ground state is in some doubt; see the notes after the results.", "structure": {"cell": {"a": 7.794}, "sites": [["Ca", "4a", 0, 0, 0], ["Au", "4c", 0.25, 0.25, 0.25], ["Au", "16e", 0.6247, 0.6247, 0.6247]], "relaxed_in": "r²SCAN", "starting_structure": "a calculated one from the Materials Project", "slab": {"atoms": 30, "thickness_A": 13.8, "surface_cell": {"a": 5.51, "b": 7.79, "gamma": 90.0}}}, "values": {"surface_energy_J_per_m2": 0.93, "work_function_eV": 4.51, "tensile_surface_stress_averaged_over_directions_N_per_m": 1.7, "outer_atoms_move_out_from_slab_middle_A": {"Au": -0.24}}, "ground_state": {"method": "r²SCAN", "program": "our DFT code", "energy_above_hull_meV_per_atom": 1, "magnetic_order": "none"}, "notes_on_the_results": {"notes": ["Another cut of this face gives 0.85 J/m², as the mean of its two sides.", "The remaining notes are on the crystal's structure and ground state.", "Only estimates put some other structures of this formula higher, so one may still be lower. They rest partly on a stored DFT result in VASP's r²SCAN+rVV10, shifted by a fit to the scale of our DFT code's r²SCAN, and partly on a structure that a learned potential relaxed, and DFT didn't."]}, "run_times": {"this_property": ["The learned potential PET-OMat, first guess at the structure, which DFT may not use (6 atoms): 9 s on 4 vCPUs (AMD EPYC).", "The learned potential PET-OMat, screening and relaxations of candidate slabs, 3 runs (at most 112 atoms): from 32 s (1 face) to 2.9 min (7 faces) on 16 vCPUs, summing to 4.8 min.", "Our DFT code, r²SCAN relaxation in a fixed cell, 6 runs (cell with vacuum): from 21 s (18 atoms, 49 k-points, 4 steps) to 2.6 min (30 atoms, 35 k-points, 6 steps) on 16 vCPUs (AMD EPYC), summing to 7.4 min.", "Our DFT code, r²SCAN single point, 8 runs: from 20 s (18 atoms, 100 k-points, cell with vacuum) to 2.7 min (30 atoms, 70 k-points, cell with vacuum) on 16 vCPUs, summing to 11 min.", "Our DFT code, r²SCAN single point, 3 runs (6 atoms): from 69 s (1,500 k-points) to 2.1 min (1,680 k-points) on 4 vCPUs (AMD EPYC), summing to 4.5 min.", "Together these used 6.6 vCPU-hours.", "These runs were for 6 cuts of its faces together."]}}